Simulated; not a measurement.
{"formula": "Li4Co3Mn(PO4)4", "space_group": "Pm", "property": "relaxed structure and formation energy", "method": {"name": "r²SCAN+U (U = 2.3 eV on Co and 1.7 eV on Mn)", "program": "dft", "known_error": "On oxides and halides with a U in our tests, it missed measured formation enthalpies by 0.03 eV per atom and volumes by 1% on average. Its competing phases and elements may have used any of our builds. Put on one zero, their energies agreed within 0.13 meV per atom in nine of ten, but about one magnetic run in fifty ended in another state."}, "notes": ["A learned potential took the relaxation's first steps, and DFT finished it. No distortion of lower symmetry was looked for, except any that an order of spins or orbitals brings, so the crystal may be unstable against one.", "The hull is built from a list of measured and predicted phases of these elements, in the same method. Most of those were relaxed by a learned potential and then loosely by DFT, which in a few left the potential's cell as it was.", "The energies of the metals with a U, and of O₂, F₂ and Cl₂, each have a shift that is fitted to measured formation enthalpies.", "A label such as Li1 counts that element's sites, in the structure's order.", "The formation energy is relative to bcc Li, Co's fitted energy, Mn's fitted energy, black P (measured enthalpies usually start from red P or else from white P, which lies higher) and O₂'s fitted energy.", "In our tests on oxides, the gap in r²SCAN with a U missed measured ones by 0.5 eV on average, and was about as often too wide as too narrow.", "r²SCAN+U can choose the wrong magnetic order, or give one to a crystal that really has none."], "caution": "Some of these results are doubtful; see the notes after them.", "values": {"formation_energy_eV_per_atom": -2.343, "energy_above_hull_meV_per_atom": 2, "band_gap_eV": 2.92, "gap_is_direct": true, "least_direct_gap_eV": 2.92, "density_g_per_cm3": 3.68, "volume_Å3_per_atom": 10.29, "magnetic_order": "ferrimagnetic", "kind_of_order_is_decided_in_this_method": true, "net_moment_μB_per_formula_unit": 2.0, "dimensions_of_bonding": 3, "is_polar": true, "nearest_neighbours_Å": {"P–O": 1.52, "Co–O": 2.06, "Li–O": 2.07, "Mn–O": 2.11}, "neighbours": {"Li1 and Li2": "6 O at 2.07 to 2.21 Å [LiO₆ octahedron, angles 72 to 109°]", "Co1, Co2 and Co3": "6 O at 2.06 to 2.21 Å [CoO₆ octahedron, angles 67 to 117°]", "Mn": "6 O at 2.11 to 2.26 Å [MnO₆ octahedron, angles 66 to 114°]", "P1, P2, P3 and P4": "4 O at 1.52 to 1.56 Å", "O1, O2, O3, O4, O5 and O7": "1 P at 1.52 to 1.54 Å, 2 Li at 2.07 to 2.21 Å and 1 Co at 2.06 to 2.21 Å", "O6 and O8": "1 P at 1.52 to 1.54 Å, 2 Li at 2.07 to 2.17 Å and 1 Mn at 2.13 to 2.24 Å", "O9 and O11": "1 P at 1.56 Å, 1 Co at 2.06 to 2.20 Å, 1 Li at 2.14 to 2.17 Å and 1 Mn at 2.11 to 2.26 Å", "O10 and O12": "1 P at 1.56 Å, 2 Co at 2.06 to 2.20 Å and 1 Li at 2.14 to 2.16 Å"}, "shortest_distances_of_other_pairs_Å": {"Li–Li": 2.98, "Li–Co": 3.2, "Li–Mn": 3.28, "Co–Mn": 3.85, "Co–Co": 3.85}, "lowest_mixture_of_other_formulas": [{"formula": "LiCoPO4", "space_group": "Pnma", "share_of_atoms": 0.75, "formation_energy_eV_per_atom": -2.282, "structure_is_from": "the Materials Project"}, {"formula": "LiMnPO4", "space_group": "Pnma", "share_of_atoms": 0.25, "formation_energy_eV_per_atom": -2.533, "structure_is_from": "the Materials Project"}], "energy_above_that_mixture_meV_per_atom": 2}, "structure": {"cell": {"a": 4.711, "b": 5.968, "c": 10.25, "beta": 89.92}, "sites": [["Li", "2c", 0, 0.2502, 0], ["Li", "2c", 0.4962, 0.2499, 0.493], ["Co", "1a", 0.0186, 0, 0.7147], ["Co", "1a", 0.477, 0, 0.2169], ["Co", "1b", 0.9749, 0.5, 0.2789], ["Mn", "1b", 0.5208, 0.5, 0.7772], ["P", "1a", 0.589, 0, 0.9043], ["P", "1a", 0.9131, 0, 0.402], ["P", "1b", 0.0809, 0.5, 0.587], ["P", "1b", 0.4134, 0.5, 0.0955], ["O", "1a", 0.2361, 0, 0.3986], ["O", "1a", 0.2662, 0, 0.898], ["O", "1a", 0.7062, 0, 0.0448], ["O", "1a", 0.7896, 0, 0.5416], ["O", "1b", 0.2088, 0.5, 0.4483], ["O", "1b", 0.2897, 0.5, 0.9564], ["O", "1b", 0.7365, 0.5, 0.098], ["O", "1b", 0.758, 0.5, 0.5879], ["O", "2c", 0.2132, 0.2943, 0.6584], ["O", "2c", 0.2768, 0.2948, 0.166], ["O", "2c", 0.7294, 0.2034, 0.8344], ["O", "2c", 0.776, 0.2046, 0.3311]], "relaxed_in": "r²SCAN+U (U = 2.3 eV on Co and 1.7 eV on Mn)", "before_relaxation": {"source": "a calculated one from the Materials Project", "space_group": "Pm", "cell": {"a": 4.76, "b": 6.015, "c": 10.352, "beta": 90.04}, "sites": [["Li", "2c", 0, 0.2489, 0], ["Li", "2c", 0.4992, 0.2496, 0.4979], ["Co", "1a", 0.0226, 0, 0.718], ["Co", "1a", 0.4739, 0, 0.2202], ["Co", "1b", 0.9769, 0.5, 0.2791], ["Mn", "1b", 0.5261, 0.5, 0.7793], ["P", "1a", 0.5893, 0, 0.9065], ["P", "1a", 0.9119, 0, 0.405], ["P", "1b", 0.0838, 0.5, 0.5903], ["P", "1b", 0.4132, 0.5, 0.0953], ["O", "1a", 0.2348, 0, 0.4009], ["O", "1a", 0.2668, 0, 0.9004], ["O", "1a", 0.7058, 0, 0.047], ["O", "1a", 0.7919, 0, 0.5445], ["O", "1b", 0.2074, 0.5, 0.4512], ["O", "1b", 0.2894, 0.5, 0.9567], ["O", "1b", 0.7365, 0.5, 0.098], ["O", "1b", 0.7617, 0.5, 0.5934], ["O", "2c", 0.2179, 0.294, 0.6612], ["O", "2c", 0.2768, 0.2947, 0.166], ["O", "2c", 0.7306, 0.2022, 0.8362], ["O", "2c", 0.774, 0.205, 0.3341]]}}, "notes_on_the_results": {"notes": ["Through its 6 O, Li1 shares edges with 2 Li, 2 Co and 2 P, and corners with 2 Co, 2 Mn and 2 P. Through its 6 O, Li2 shares edges with 2 Li, 1 Co, 1 Mn and 2 P, and corners with 4 Co and 2 P. Through its 6 O, Co1 shares edges with 2 Li and 1 P, and corners with 4 Li, 4 Mn and 4 P. Through their 6 O, Co2 and Co3 each share edges with 2 Li and 1 P, and corners with 4 Li, 4 Co (Co–O–Co 129°) and 4 P. Through its 6 O, Mn shares edges with 2 Li and 1 P, and corners with 4 Li, 4 Co and 4 P. Through its 4 O, each P shares edges with 2 Li, 0 to 1 Co and 0 to 1 Mn, and corners with 2 Li, 2 to 4 Co and 0 to 2 Mn.", "No other structure of this formula was found to lie lower.", "Occupations of the d shells' natural orbitals, out of 1 for each spin, with U = 2.3 eV on Co and 1.7 eV on Mn: Co1, majority 1.00 × 5 and minority 1.00, 0.99, 0.10, 0.09, 0.04; Co2, majority 1.00 × 5 and minority 1.00, 0.99, 0.10, 0.09, 0.04; Co3, majority 1.00 × 4, 0.99 and minority 1.00, 0.99, 0.10, 0.09, 0.04; Mn, majority 1.00 × 3, 0.99 × 2 and minority 0.08 × 2, 0.03, 0.02 × 2.", "The electrons with a U may settle in several states, and this is the lowest that a search found in this cell.", "The band gap is direct, at Γ. Both edges of the gap belong to the majority spin."]}, "run_times": {"relaxation_and_ground_state": ["The learned potential PET-OMat, first guess at the structure, which DFT may not use (28 atoms): 22 s on 4 vCPUs (AMD EPYC).", "r²SCAN+U single point, 42 runs (spin-polarised): from 12 s (28 atoms, 16 k-points, light settings) to 2.3 min (28 atoms, 140 k-points) on 4 vCPUs, summing to 32 min.", "r²SCAN+U single point, 5 runs (spin-polarised): from 12 s (56 atoms, 12 k-points, light settings) to 54 s (28 atoms, 140 k-points) on 16 vCPUs, summing to 2.2 min.", "r²SCAN+U search for the lowest filling of the orbitals, 2 runs (28 atoms, 12 k-points, spin-polarised, light settings): 96 s to 4.6 min each on 4 vCPUs.", "r²SCAN+U relaxation (28 atoms, 36 k-points, spin-polarised, 5 steps): 97 s on 4 vCPUs (Intel Xeon Platinum 8259CL).", "r²SCAN+U single point with band energies (28 atoms, 140 k-points, bands at 93 k-points, spin-polarised): 1.9 min on 4 vCPUs (AMD EPYC 9R45).", "r²SCAN+U single point with band energies (28 atoms, 140 k-points, bands at 5 k-points, spin-polarised): 46 s on 16 vCPUs (Intel Xeon).", "Together these used 3.6 vCPU-hours."]}}